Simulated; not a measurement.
{"formula": "W2C", "space_group": "Pbcn", "property": "dilute substitutional solute", "of": {"solute": "F", "on_the_site_of": "C"}, "method": {"name": "r²SCAN supercell, relaxed in a fixed cell and corrected for its strain", "program": "dft", "known_error": "In pure non-magnetic metals, plain r²SCAN missed 22 measured heats of solution by 0.13 eV on average and up to 0.5, 32 changes of volume by 0.6 Å³ and up to 3.8, with transition metals' the worst, and 18 bindings with a vacancy by 0.07 eV and up to 0.2, and all three heats at saturation were 0.3 to 0.7 eV too high; no compound was checked."}, "notes": ["One atom of F took the place of one of C in a supercell of 48 atoms that repeats every 9.3 Å, and the atoms were relaxed in the fixed cell.", "No site between the atoms was calculated. Each relaxation kept its starting symmetry, so a lower form with less would have been missed. Zero-point motion and the entropy of vibrations are left out.", "The values leave out spin–orbit coupling."], "structure": {"cell": {"a": 4.716, "b": 6.079, "c": 5.207}, "sites": [["W", "8d", 0.244, 0.1232, 0.0811], ["C", "4c", 0, 0.3788, 0.25]], "relaxed_in": "r²SCAN", "starting_structure": "a calculated one from the Materials Project"}, "values": {"replaces": "C", "heat_of_solution_from_its_element_eV": 2.14, "chemical_potential_of_the_replaced_atom_for_that_heat_from_its_element_eV": -0.35, "heat_of_solution_at_saturation_eV": 5.51, "change_of_volume_Å3_per_solute_atom": 6.0}, "ground_state": {"method": "r²SCAN", "program": "dft", "energy_above_hull_meV_per_atom": 110, "magnetic_order": "none"}, "notes_on_the_results": {"notes": ["Its heat of solution on C is 2.14 eV, counted from F₂ molecules. That is for the growth of the host that favours the solute most, with a chemical potential, counted from the element at 0 K, of −0.35 eV for C, in equilibrium with elemental W. At saturation the heat on C is 5.51 eV, with chemical potentials, counted from the elements at 0 K, of −3.37 eV for F and −0.35 eV for C, in equilibrium with elemental W and solid WF₆ from the Materials Project. The higher that is, the less dissolves there. The other elements' sites weren't calculated, and may be cheaper. The host lies 110 meV per atom above its competing phases, which set the chemical potentials. Its own atoms' are on average that much higher, and one element's may be several times that, which would shift the heats.", "Relaxing moves the nearest atoms: 6 W by 0.18 Å outwards on average. By the cell's stress and the host's bulk modulus, each atom of F would swell the crystal by 6.0 Å³, or 48% of a mean atom's volume. For the fixed cell's strain, 0.04 eV has been taken off its energy there. No moment was put on the solute."]}, "run_times": {"this_property": ["Choice of a supercell: 2 s on 16 vCPUs (AMD EPYC).", "r²SCAN single point, 5 runs: from 10 s (12 atoms, 1,024 k-points) to 2.8 min (48 atoms, 256 k-points) on 16 vCPUs (AMD EPYC), summing to 4.5 min.", "r²SCAN relaxation in a fixed cell, 2 runs (48 atoms, 3×3×3 k-mesh): 29 s (4 steps) and 49 s (8 steps) on 16 vCPUs (AMD EPYC).", "Together these used 93 vCPU-minutes.", "Its runs, timed or not, include those on the perfect crystal, but not any shared ones behind its elements' energies and its competing phases."]}}